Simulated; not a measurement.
{"formula": "CoAl2Cl8", "space_group": "C2/c", "property": "magnetic ground state among collinear orders", "method": {"name": "r²SCAN+U+rVV10 (U = 2.3 eV on Co)", "program": "dft", "known_error": "On oxides and halides with a U in our tests, it told rightly whether a magnet has a net moment or is an antiferromagnet in 158 of 184, missed measured ordered moments by 0.3 μB on average, and gave an order to 10 of 11 that really have none. Its competing phases and elements may have used one too. Put on one zero, their energies agreed within 0.13 meV per atom in nine of ten, but about one magnetic run in fifty ended in another state."}, "notes": ["The moments are spins alone, and a site's is that within a sphere whose radius is about 0.4 of its atom's shortest bond.", "A label such as Cl1 counts that element's sites, in the structure's order.", "In our tests on five chlorides and bromides, the gap in r²SCAN with a U was up to 1.5 eV too narrow."], "caution": "Some of these results are doubtful; see the notes after them.", "values": {"magnetic_order": "antiferromagnetic", "kind_of_order_is_decided_in_this_method": false, "net_moment_μB_per_formula_unit": 0.0, "site_moments_μB": {"Co": [2.68, -2.68], "Cl1": [0.03, -0.03], "Cl3": [0.03, -0.03]}, "list_of_orders": [{"order": "the ground state's order (spins opposed in all of the Co–Co pairs at 5.78 Å and all at 7.28 Å)", "energy_meV_per_magnetic_atom": -0.3}, {"order": "spins opposed in all of the Co–Co pairs at 5.78 Å and half at 7.28 Å", "energy_meV_per_magnetic_atom": -0.3}, {"order": "spins opposed in half of the Co–Co pairs at 5.78 Å and all at 7.28 Å", "energy_meV_per_magnetic_atom": -0.2}, {"order": "spins opposed in half of the Co–Co pairs at 5.78 Å and none at 7.28 Å", "energy_meV_per_magnetic_atom": -0.2}, {"order": "parallel spins", "energy_meV_per_magnetic_atom": 0}]}, "structure": {"cell": {"a": 16.837, "b": 7.454, "c": 11.563, "beta": 131.39}, "sites": [["Co", "4e", 0, -0.0076, 0.25], ["Al", "8f", 0.089, 0.2528, 0.5347], ["Cl", "8f", 0.0698, 0.2318, 0.1895], ["Cl", "8f", 0.0863, 0.2475, 0.7197], ["Cl", "8f", 0.1556, 0.0084, 0.5254], ["Cl", "8f", 0.1667, 0.4863, 0.5554]], "relaxed_in": "r²SCAN+U+rVV10 (U = 2.3 eV on Co)", "starting_structure": "a calculated one from the Materials Project"}, "ground_state": {"method": "r²SCAN+U+rVV10", "program": "dft", "energy_above_hull_meV_per_atom": 28}, "notes_on_the_results": {"notes": ["By their coarse meshes of k-points, the list's energies can be several meV off.", "The lowest orders that were compared lie within 1 meV per magnetic atom of each other, so in this method the crystal would order only below about 10 K, if at all, unless other pairs of spins couple more strongly.", "The magnetic order is undecided, since the lowest states are too close to rank with confidence. One of them has a net moment of 3.0 μB per formula unit, and the values are for another. Spins are opposed in all of the Co–Co pairs at 5.78 Å and in all at 7.28 Å. The spins form alternating (001) layers, 4.3 Å apart.", "This is the lowest state found from ten collinear starts. The list's distances and energies, per Co, are from rougher runs with fewer k-points, on the structure relaxed from parallel spins. With the full k-points, and relaxed only where that promised a gain, this state lies 0.3 meV per Co below parallel spins. Relaxing this order promised next to no gain, so its structure is the one to which the parallel start relaxed. In the rougher runs, an opposed order at −0.3 meV per Co has a gap in r²SCAN+U+rVV10 that is 0.07 eV wider than parallel spins'. The list leaves out further states, from −0.2 up.", "The electrons with a U may settle in several states, and this is the lowest that a search found in this cell."]}}